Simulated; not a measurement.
{"formula": "Mg3Rh4Sb", "space_group": "R-3m", "property": "optical response and colour of a metal", "method": {"name": "r²SCAN", "program": "dft", "known_error": "In our tests on 21 metals, its reflectance near 633 nm missed the measured one by 4 percentage points in the median, but by 19 to 28 in copper, TiN and AuAl₂, and in an earlier test by 38 in VN."}, "notes": ["The spectrum is that of independent particles, without local fields or spin–orbit coupling. The free electrons' damping isn't calculated, but taken as 0.1 eV. The transitions between bands are smeared by 0.1 eV, and their lifetimes, which would smooth peaks and dips, are left out.", "A reflectance is a flat surface's at normal incidence, and the colour is that of its mirror reflection in daylight. They and ε are means over polarisations. The film is free-standing and has that mean ε, and the sunlight is AM1.5G. The sphere is far smaller than the wavelength, and a value for a range is a mean over photon energy.", "The lowest plasmon is taken as the first energy at which ε₁ rises through zero with an ε₂ under 2, or under 5 if that zero is sharp. The strongest peak of energy loss can lie far higher. Over 8 eV ε₁ often grazes zero, so the plasmon can be many eV wide, and another zero could have counted. Its energy hasn't been tested against measurement."], "caution": "The crystal's structure or ground state is in some doubt; see the notes after the results.", "structure": {"cell": {"a": 4.41, "c": 21.556}, "sites": [["Mg", "3a", 0, 0, 0], ["Mg", "6c", 0, 0, 0.2549], ["Rh", "6c", 0, 0, 0.1278], ["Rh", "6c", 0, 0, 0.378], ["Sb", "3b", 0, 0, 0.5]], "relaxed_in": "r²SCAN", "starting_structure": "a calculated one from the Alexandria database"}, "values": {"unscreened_plasma_energy_of_free_electrons_eV": 4.11, "polarisation_of_plasmon_and_onset": "none, as they are those of the mean ε", "lowest_plasmon_eV": 18.03, "interband_onset_eV": null, "reflectance_percent": {"450 nm": 51, "550 nm": 53, "633 nm": 54, "650 nm": 55}, "permittivity_at_633_nm": {"ε1": -1.9, "ε2": 18}, "interband_ε2": {"0.5 eV": 25, "0.75 eV": 25, "1 eV": 34, "1.25 eV": 30, "1.5 eV": 25, "2 eV": 18, "3 eV": 10, "5 eV": 7.6}, "plasmonic_quality_−ε1/ε2_at_633_nm": 0.1, "colour_CIELAB": {"L*": 78, "a*": 0, "b*": 2, "C*": 2}, "sunlight_absorbed_by_an_opaque_piece_percent": 44, "daylight_through_a_10_nm_film_percent": 27, "width_of_hyperbolic_range_eV": 0.0, "absorption_of_a_small_sphere_in_water_um2_per_um3": {"400 to 700 nm": 19, "700 to 1350 nm": 5.2}, "mean_interband_ε2_from_800_to_2500_nm": 29}, "ground_state": {"method": "r²SCAN", "program": "dft", "energy_above_hull_meV_per_atom": 14, "magnetic_order": "none"}, "notes_on_the_results": {"notes": ["The free electrons' plasma energy is 4.11 eV (4.1 across c and 4.2 along c). The mean ε₁ first rises through zero at 0.72 eV, but with an ε₂ of 29 that is too damped to count as a plasmon. The lowest zero that is sharp, or has little loss, is the plasmon at 18.03 eV.", "Up to 8 eV, the mean ε₂ of the transitions between bands has local peaks of 34 at 1.0 eV and 9.1 at 4.8 eV. It is already over 1 at 0.3 eV, the lowest energy that is looked at, so no onset is given. A clear window, in which it stays under 1 just above the plasmon, is looked for only where the plasmon lies under 5 eV.", "At 633 nm, depending on the polarisation, it reflects 55% across c and 53% along c, a contrast of 2 points.", "Between 0.5 and 5 eV, a small sphere of it in water absorbs with its most prominent peak at 3.76 eV, where its cross-section for each volume is 51 μm² per μm³ and ε is −0.37 + 6.1i. The sphere's plasmon needs ε₁ near −3.5 and a small ε₂.", "From 4.86 eV to 6.17 eV, ε₁ is negative for one polarisation and positive for another, and that is the widest of several such stretches. But to count as hyperbolic it has to be larger in size than ε₂ in both, and no such range is 0.05 eV wide. Within that stretch it comes nearest at 5.72 eV, where ε is −0.66 + 5.7i across c and 0.57 + 6.1i along c.", "The remaining notes are on the crystal's structure and ground state.", "The crystal lies 14 meV per atom above another structure of this formula, one from our own calculations in space group Im-3m."]}, "run_times": {"this_property": ["r²SCAN single point with independent-particle optics (8 atoms, 500 k-points, 58 empty bands): 47 min on 4 vCPUs (AMD EPYC)."]}}